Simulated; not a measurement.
{"formula": "K2SnBr6", "space_group": "P2_1/c", "property": "refractive index and optical absorption", "method": {"name": "r²SCAN+rVV10 by independent particles, moved to HSE06's gap, without excitons, local fields, phonons or spin–orbit coupling", "program": "dft", "known_error": "In our tests on 54 crystals with direct gaps over 1.2 eV, it missed the refractive index measured below the gap by 3% on average, while Abbe numbers were about a quarter too high, and absorption near the edge was often only half the measured."}, "notes": ["The onsets share the error of HSE06's gap. In our tests on 31 oxides and halides of Zn, Cd, Ga, In, Ge, Sn or Sb, HSE06's gap was nearly always narrower than the measured one, by 0.55 eV on average.", "The remaining notes are on the crystal's structure and ground state.", "The gap of a halide in r²SCAN+rVV10 is typically 25 to 35% too narrow, by our tests."], "caution": "Some of these results are doubtful; see the notes after them.", "values": {"refractive_index_at_long_wavelengths": 1.89, "electronic_permittivity": 3.56, "refractive_index_at_589_nm": 1.96, "birefringence_at_long_wavelengths": 0.004, "birefringence_at_589_nm": 0.006, "abbe_number": 13, "onset_of_direct_absorption_at_1_per_μm_eV": 3.06, "onset_above_band_gap_eV": 0.24, "onset_of_direct_absorption_at_10_per_μm_eV": 3.39, "direct_absorption_at_589_nm_per_μm": 0, "efficiency_of_an_ideal_solar_cell_0.5_μm_thick_by_direct_absorption_percent": 3.8}, "structure": {"cell": {"a": 7.323, "b": 7.514, "c": 12.715, "beta": 124.64}, "sites": [["K", "4e", 0.2707, 0.0627, 0.7513], ["Sn", "2a", 0, 0, 0], ["Br", "4e", 0.1777, 0.0023, 0.2458], ["Br", "4e", 0.2286, 0.7123, 0.0296], ["Br", "4e", 0.3253, 0.2001, 0.0362]], "relaxed_in": "r²SCAN+rVV10", "starting_structure": "a calculated one from the Materials Project"}, "ground_state": {"method": "r²SCAN+rVV10", "program": "dft", "energy_above_hull_meV_per_atom": 0, "magnetic_order": "none"}, "notes_on_the_results": {"notes": ["Every transition is moved up by 0.69 eV, which makes the least direct gap 2.82 eV, as in HSE06. That is also its band gap, to within 0.02 eV.", "The transition across r²SCAN+rVV10's least direct gap, at Γ, is forbidden or nearly so: its Kane energy 2|p|²/m is under 0.01 eV. The first transition at that point whose mean Kane energy is 1 eV or more lies 0.26 eV higher.", "The polarisations' onsets lie close together: their spread, from where one reaches 1 per μm to where all do, is 0.05 eV.", "Up to 10 eV, the mean ε₂, smoothed, has peaks of 2.0 at 3.9 eV, 4.7 at 6.4 eV, 5.0 at 7.6 eV and 5.1 at 9.2 eV.", "Sunlight (AM1.5G) offers 3.0 mA/cm² above the band gap of 2.82 eV, of which a film 500 nm thick on a mirror, with no reflection at its front, absorbs 1.7. With only the radiative loss of a perfect absorber with that gap, a film's efficiency would be 3.8%.", "Spin–orbit coupling, which is left out, narrows the least direct gap by 0.08 eV, and may move the onsets by as much. The Abbe number would be lower, with the edge so near to blue light."]}, "run_times": {"this_property": ["HSE06 single point with band energies (18 atoms, 24 k-points, bands at 5 k-points): 28 s on 32 vCPUs (AMD EPYC).", "r²SCAN+rVV10 single point with independent-particle optics, 2 runs (18 atoms, 36 k-points): 19 s (1 k-point for the optics, 35 empty bands) and 3.9 min (100 empty bands) on 16 vCPUs (AMD EPYC).", "Together these used 82 vCPU-minutes."]}}